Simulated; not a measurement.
{"formula": "Rb2K2HgP2", "space_group": "R-3m", "property": "relaxed structure and formation energy", "method": {"name": "r²SCAN+rVV10", "program": "our DFT code"}, "notes": ["A learned potential took the relaxation's first steps, and DFT finished it. No distortion of lower symmetry was looked for, except any that an order of spins or orbitals brings, so the crystal may be unstable against one.", "The values with spin–orbit coupling rest on a further run, with no atom moved. All the others leave it out. In our tests on six compounds, our DFT code and VASP differed by 0.01 eV per atom on average in the coupling's effect on the formation energy.", "The hull is built from a list of measured and predicted phases of these elements, in the same method. Most of those were relaxed by a learned potential and then loosely by DFT, which in a few left the potential's cell as it was.", "Our list of phases has no other structure of this formula, so none was compared.", "Without spin–orbit coupling, a narrow gap in r²SCAN+rVV10 of a compound of Sb, Te, Hg or Tl can be too wide as well as too narrow."], "values": {"formation_energy_eV_per_atom": -0.468, "energy_above_hull_meV_per_atom": 2, "cohesive_energy_eV_per_atom": 2.09, "band_gap_eV": 1.09, "gap_is_direct": false, "least_direct_gap_eV": 1.22, "density_g_per_cm3": 3.27, "volume_Å3_per_atom": 37.16, "magnetic_order": "none", "formation_energy_with_spin_orbit_eV_per_atom": -0.482, "band_gap_with_spin_orbit_eV": 1.1, "least_direct_gap_with_spin_orbit_eV": 1.18, "dimensions_of_bonding": 3, "is_polar": false, "nearest_neighbours_Å": {"Hg–P": 2.38, "Rb–P": 3.38, "K–P": 3.4}, "neighbours": {"Rb": "4 P (1 at 3.38 and 3 at 3.48 Å) [RbP₄ tetrahedron]", "K": "3 P at 3.40 Å [KP₃, with angles of 113°]", "Hg": "2 P at 2.38 Å (180° apart)", "P": "1 Hg at 2.38 Å, 4 Rb (1 at 3.38 and 3 at 3.48 Å) and 3 K at 3.40 Å [PHgRb₄K₃ cube]"}, "shortest_distances_of_other_pairs_Å": {"K–Hg": 3.6, "Rb–K": 3.88, "Rb–Rb": 3.96}, "lowest_mixture_of_other_formulas": [{"formula": "K4HgP2", "space_group": "R-3m", "share_of_atoms": 0.5, "formation_energy_eV_per_atom": -0.481, "structure_is_from": "the Materials Project"}, {"formula": "Rb4HgP2", "space_group": "R-3m", "share_of_atoms": 0.5, "formation_energy_eV_per_atom": -0.46, "structure_is_by_analogy": true}], "energy_above_that_mixture_meV_per_atom": 2}, "structure": {"cell": {"a": 5.681, "c": 27.917}, "sites": [["Rb", "6c", 0, 0, 0.2065], ["K", "6c", 0, 0, 0.3862], ["Hg", "3a", 0, 0, 0], ["P", "6c", 0, 0, 0.0854]], "relaxed_in": "r²SCAN+rVV10", "before_relaxation": {"source": "a calculated one, made by putting other elements into a structure from the Materials Project or the Crystallography Open Database and relaxing it with the learned potential PET-OMat", "space_group": "R-3m", "cell": {"a": 5.81, "c": 28.151}, "sites": [["Rb", "6c", 0, 0, 0.2076], ["K", "6c", 0, 0, 0.3883], ["Hg", "3a", 0, 0, 0], ["P", "6c", 0, 0, 0.0859]]}}, "notes_on_the_results": {"notes": ["The formation energy is relative to bcc Rb, bcc K, solid Hg and black P (measured enthalpies usually start from red P or else from white P, which lies higher).", "No moments survive from a start with parallel spins.", "The band gap is indirect, from the zone-boundary point k = (0.5, 0, 0.5) to Γ. The least direct gap lies at Γ. Here k is in the reciprocal axes of the conventional cell."], "on_the_method": {"known_error": "On compounds with a large volume per atom in our tests, it missed measured formation enthalpies by 0.06 eV per atom and volumes by 1.7% on average. Its competing phases and elements may have used any of our builds. Put on one zero, their energies agreed within 0.13 meV per atom in nine of ten, but about one magnetic run in fifty ended in another state."}}, "run_times": {"relaxation_and_ground_state": ["The learned potential PET-MAD, first guess at the structure, which DFT may not use (7 atoms): 17 s on 4 vCPUs (AMD EPYC).", "Our DFT code, r²SCAN+rVV10 single point, 2 runs (7 atoms): 8 s (36 k-points) and 17 s (32 k-points, spin-polarised) on 4 vCPUs (Intel Xeon).", "Our DFT code, r²SCAN+rVV10 relaxation (7 atoms, 32 k-points, 6 steps): 24 s on 4 vCPUs (Intel Xeon).", "Our DFT code, r²SCAN+rVV10 relaxation (7 atoms, 196 k-points, 2 steps): 8 s on 16 vCPUs (AMD EPYC).", "Our DFT code, r²SCAN+rVV10 single point with band energies, 2 runs (7 atoms, 32 k-points): 5 s (bands at 21 k-points) and 22 s (bands at 47 k-points) on 4 vCPUs.", "Our DFT code, r²SCAN+rVV10+SOC single point with band energies (7 atoms, 36 k-points, bands at 9 k-points): 9 s on 16 vCPUs (Intel Xeon).", "Together these used 11 vCPU-minutes."]}}